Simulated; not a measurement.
{"formula": "HfRh", "space_group": "Pm-3m", "property": "sound speeds, the Debye temperature, and rough estimates of the thermal conductivity", "method": {"name": "Christoffel's equation for sound, starting from the crystal as relaxed in vdW-DF3-opt2", "program": "VASP 6.6.1", "run_in": "vdW-DF3-opt2", "by_quantity": ["Debye temperature, longitudinal speed of sound, transverse speed of sound: vdW-DF3-opt2, from the elastic constants"], "in_general": "The elastic constants, from strained cells in the ground state's own method, give the speeds and the Debye temperature. Cahill's model gives the conductivity of a glass, and Slack's formula a rough one for the crystal, with no scattering calculated and the anharmonicity guessed from Poisson's ratio. In our test on 51 measured crystals, with r²SCAN's elastic constants, Slack's was typically off by a factor of 2.6, either way. The ground state's own program gives the stresses. Our own scripts fit the elastic constants to them, and apply the published formulas."}, "values": {"longitudinal_sound_speed_of_a_polycrystal_in_km/s": 4.03, "shear_sound_speed_of_a_polycrystal_in_km/s": 1.31, "Debye_mean_of_the_sound_speeds_in_km/s": 1.38, "highest_sound_speed_in_any_direction_in_km/s": 4.41, "lowest_sound_speed_in_any_direction_in_km/s": 0.61, "acoustic_impedance_of_a_polycrystal_in_MRayl": 55.2, "Debye_temperature_from_the_elastic_constants_in_K": 160, "least_lattice_thermal_conductivity_at_300_K_by_Cahill's_model_in_W/(m_K)": 0.52, "lattice_thermal_conductivity_at_300_K_by_Slack's_formula_in_W/(m_K)": null}, "structure": {"cell": {"a": 3.244}, "sites": [["Hf", "1a", 0, 0, 0], ["Rh", "1b", 0.5, 0.5, 0.5]], "relaxed_in": "vdW-DF3-opt2", "starting_structure": "a measured one from the Crystallography Open Database"}, "notes_on_the_results": {"notes": ["Sound, from the elastic constants by VASP's vdW-DF3-opt2: in a polycrystal 4.03 km/s lengthwise and 1.31 in shear, from a bulk modulus of 191 GPa, a shear modulus of 23.5 GPa and a density of 13.68 g/cm³. Its acoustic impedance is 55.2 MRayl.", "The three waves' speeds in km/s are 3.80, 2.03 and 2.03 along a. Over all directions they range from 0.61 to 4.41.", "Debye temperature: 160 K, from a mean speed of 1.38 km/s, which is over the single crystal's directions and weights the slowest waves most.", "Cahill's model gives 0.52 W/(m K) at 300 K for the conductivity that its lattice would have as a glass, which is roughly the least that it could have.", "In vdW-DF3-opt2 it is a metal, whose electrons carry and scatter heat, so Slack's estimate is left out."]}, "run_times": {"this_calculation": ["The learned potential PET-OMat, finite-difference Hessian to precondition DFT's relaxation, 2 runs (2 atoms): 1 s each on 4 vCPUs (AMD EPYC).", "VASP, vdW-DF3-opt2 relaxation in a fixed cell for the elastic constants, 2 runs (2 atoms, 25×25×25 k-mesh, 1 step): 3.0 to 3.3 min each on 16 vCPUs (Intel Xeon).", "Together these used 1.7 vCPU-hours."]}}